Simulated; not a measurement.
{"formula": "FeNi7", "space_group": "Fm-3m", "property": "magnetic ground state among collinear orders", "method": {"name": "r²SCAN", "program": "dft", "known_error": "On metals of V to Ni other than oxides and halides in our tests, it told rightly whether a magnet has a net moment or is an antiferromagnet in 82 of 96, made strong magnets' net moments 14% too large on average, and gave moments to 13 of 22 that have no magnetic order. Its competing phases and elements may have used one too. Put on one zero, their energies agreed within 0.13 meV per atom in nine of ten, but about one magnetic run in fifty ended in another state."}, "notes": ["The moments are spins alone, and a site's is that within a sphere whose radius is about 0.4 of its atom's shortest bond.", "A label such as Ni1 counts that element's sites, in the structure's order.", "Moments that are too large can reverse the polarisation's sign, as they do in iron.", "r²SCAN puts the magnetic metals Cr, Fe and Co too low in energy beside many of their compounds, so one that has been made can seem unstable, most of all where that element is among its competing phases.", "In our tests r²SCAN made most magnetic metals' net moments too large, a few by over half. A weak moment can be several times too large, and even a large one may not be real."], "caution": "Some of these results are doubtful; see the notes after them.", "values": {"magnetic_order": "ferromagnetic", "kind_of_order_is_decided_in_this_method": true, "net_moment_μB_per_formula_unit": 7.98, "magnetisation_T": 1.09, "site_moments_μB": {"Fe": 3.13, "Ni1": 0.78, "Ni2": 0.78}, "spin_polarisation_at_fermi_level_percent": -67, "list_of_orders": [{"order": "parallel spins", "energy_meV_per_magnetic_atom": 0}, {"order": "spins opposed in 1/4 of the Fe–Fe pairs at 4.94 Å and half at 6.99 Å", "energy_meV_per_magnetic_atom": 40}, {"order": "spins opposed in half of the Fe–Fe pairs at 4.94 Å and all at 6.99 Å", "energy_meV_per_magnetic_atom": 90}, {"order": "spins opposed in 2/3 of the Fe–Fe pairs at 4.94 Å and none at 6.99 Å", "energy_meV_per_magnetic_atom": 100}]}, "structure": {"cell": {"a": 6.991}, "sites": [["Fe", "4a", 0, 0, 0], ["Ni", "4b", 0.5, 0.5, 0.5], ["Ni", "24d", 0, 0.25, 0.25]], "relaxed_in": "r²SCAN", "starting_structure": "a calculated one from the Alexandria database"}, "ground_state": {"method": "r²SCAN", "program": "dft", "energy_above_hull_meV_per_atom": 17}, "notes_on_the_results": {"notes": ["By their coarse meshes of k-points, the list's energies can be several meV off.", "The polarisation is averaged over about 0.1 eV, and is negative since it favours the minority spin.", "This is the lowest state found from seven collinear starts. The list's distances and energies, per Fe or Ni atom, are from rougher runs with fewer k-points, on the structure relaxed from parallel spins. With the two compared states relaxed and with the full k-points, the best other state of short period lies 61 meV per Fe or Ni atom higher. An order that turns over less often, as with two layers up and two down, lies closer to parallel spins, at +38 meV per Fe or Ni atom with the full k-points, but isn't counted as the best other state. The list leaves out further states, from +103 up."]}}